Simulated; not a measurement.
{"formula": "ZnNi2O3(O2)", "space_group": "C2/m", "property": "relaxed structure and formation energy", "method": {"name": "r²SCAN", "program": "dft", "known_error": "On oxides and halides in our tests, it missed measured formation enthalpies by 0.07 eV per atom and volumes by 1% on average. Its competing phases and elements may have used any of our builds. Put on one zero, their energies agreed within 0.13 meV per atom in nine of ten, but about one magnetic run in fifty ended in another state."}, "notes": ["A learned potential took the relaxation's first steps, and DFT finished it. No distortion of lower symmetry was looked for, except any that an order of spins or orbitals brings, so the crystal may be unstable against one.", "The hull is built from a list of measured and predicted phases of these elements, in the same method. Most of those were relaxed by a learned potential and then loosely by DFT, which in a few left the potential's cell as it was.", "In our tests the cohesive energies of 22 transition metals missed by 0.4 eV per atom on average, and a compound carries its elements' errors in proportion.", "A label such as Ni1 counts that element's sites, in the structure's order.", "The formation energy is relative to hcp Zn, ferromagnetic fcc Ni and O₂ molecules.", "Our list of phases has no other structure of this formula, so none was compared.", "r²SCAN can give a metal moments that are too large, or that the real one lacks, and can choose the wrong order."], "caution": "Some of these results are doubtful; see the notes after them.", "structure": {"cell": {"a": 12.643, "b": 2.989, "c": 10.974, "beta": 125.07}, "sites": [["Zn", "4i", 0.0285, 0, 0.1734], ["Ni", "4i", 0.2478, 0, 0.6096], ["Ni", "4i", 0.2617, 0, 0.8932], ["O", "4i", 0.1488, 0.5, 0.6202], ["O", "4i", 0.1552, 0.5, 0.7482], ["O", "4i", 0.1507, 0, -0.0355], ["O", "4i", 0.1549, 0, 0.397], ["O", "4i", 0.3653, 0, 0.8185]], "relaxed_in": "r²SCAN", "before_relaxation": {"source": "a calculated one from the Alexandria database", "space_group": "C2/m", "cell": {"a": 10.984, "b": 3.852, "c": 10.646, "beta": 104.43}, "sites": [["Zn", "4i", 0.104, 0, 0.2177], ["Ni", "4i", 0.2485, 0, 0.5982], ["Ni", "4i", 0.2569, 0, 0.905], ["O", "4i", 0.0822, 0, 0.6462], ["O", "4i", 0.0852, 0, 0.773], ["O", "4i", 0.2039, 0, 0.0672], ["O", "4i", 0.2181, 0, 0.4098], ["O", "4i", 0.3557, 0, 0.7772]]}}, "values": {"formation_energy_eV_per_atom": -0.98, "energy_above_hull_meV_per_atom": 140, "cohesive_energy_eV_per_atom": 4.1, "band_gap_eV": 0.0, "states_at_fermi_level_per_eV_per_atom": 0.12, "unenhanced_sommerfeld_coefficient_mJ_per_K2_per_mol_of_atoms": 0.28, "density_g_per_cm3": 5.14, "volume_Å3_per_atom": 10.61, "magnetic_order": "ferromagnetic", "kind_of_order_is_decided_in_this_method": false, "net_moment_μB_per_formula_unit": 2.0, "dimensions_of_bonding": 3, "is_polar": false, "nearest_neighbours_Å": {"O–O": 1.36, "Zn–O": 1.87, "Ni–O": 1.88}, "neighbours": {"Zn": "4 O (1 at 1.87, 2 at 1.98 and 1 at 2.02 Å) [ZnO₄, with angles of 84, 98, 121 and 137°]", "Ni1": "6 O at 1.88 to 2.00 Å [NiO₆ octahedron, angles 82 to 99°]", "Ni2": "6 O at 1.90 to 2.03 Å [NiO₆ octahedron, angles 83 to 98°]", "O1 and O2": "1 O at 1.36 Å and 2 Ni at 2.00 to 2.03 Å", "O3 and O4": "1 Zn at 1.87 to 2.02 Å and 3 Ni at 1.92 to 1.98 Å", "O5": "2 Ni at 1.88 and 1.90 Å and 2 Zn at 1.98 Å"}, "shortest_distances_of_other_pairs_Å": {"Zn–Ni": 2.86, "Ni–Ni": 2.86, "Zn–Zn": 2.99}, "lowest_mixture_of_other_formulas": [{"formula": "ZnNi2O4", "space_group": "I4_1/a", "share_of_atoms": 0.875, "formation_energy_eV_per_atom": -1.277, "structure_is_from": "the Materials Project"}, {"formula": "O2", "space_group": "C2/m", "share_of_atoms": 0.125, "formation_energy_eV_per_atom": -0.028, "structure_is_from": "the Materials Project"}], "energy_above_that_mixture_meV_per_atom": 140}, "notes_on_the_results": {"notes": ["The states at the Fermi level are averaged over about 0.1 eV. Its bands overlap so little that this average may be what gives it most of them, so they and the Sommerfeld coefficient are only rough.", "The crystal's relaxation moved far from the starting structure.", "Through its 4 O, Zn shares edges with 2 Ni, and corners with 2 Zn (Zn–O–Zn 98°) and 6 Ni. Through its 6 O, Ni1 shares edges with 2 Zn and 4 Ni, and corners with 1 Zn and 1 Ni (Ni–O–Ni 106°). Through its 6 O, Ni2 shares edges with 4 Ni, and corners with 5 Zn and 1 Ni (Ni–O–Ni 106°).", "The magnetic order is undecided, since the lowest states are too close to rank with confidence.", "A distortion to a lower symmetry strains the crystal by up to 1.7% and shifts atoms by up to 0.04 Å, which is averaged out in the structure that is given. Before that averaging, Ni2 has 6 O at 1.90 to 2.07 Å; Ni1 has 6 O at 1.88 to 2.04 Å.", "It has no gap, as the valence and conduction bands overlap, by at least 0.10 eV. The crystal's O₂ or O₃ groups have unpaired electrons, which r²SCAN spreads into a band. The superoxides of K, Rb and Cs are really insulators (Kováčik et al., 2012, arXiv:1206.1423), and this crystal may well be one too."]}, "run_times": {"relaxation_and_ground_state": ["The learned potential PET-OMat, first guess at the structure, which DFT may not use (16 atoms): 11 s on 4 vCPUs (AMD EPYC).", "r²SCAN single point, 35 runs: from 14 s (16 atoms, 180 k-points, spin-polarised, light settings) to 4.9 min (32 atoms, 80 k-points, spin-polarised, light settings) on 4 vCPUs, summing to 33 min.", "r²SCAN single point, 5 runs (32 atoms, spin-polarised): from 3 s (75 k-points, light settings) to 6 s (315 k-points) on one H100 GPU, summing to 19 s.", "r²SCAN single point, 34 runs (spin-polarised): from 10 s (32 atoms, 75 k-points, light settings) to 93 s (32 atoms, 320 k-points) on 16 vCPUs, summing to 18 min.", "r²SCAN relaxation, 9 runs (spin-polarised): from 4 s (32 atoms, 120 k-points, 2 steps) to 29 s (32 atoms, 112 k-points, 38 steps) on one H100 GPU, summing to 72 s.", "r²SCAN relaxation, 13 runs (spin-polarised): from 16 s (32 atoms, 60 k-points, 2 steps) to 8.6 min (32 atoms, 112 k-points, 38 steps) on 16 vCPUs (AMD EPYC), summing to 35 min.", "r²SCAN relaxation (16 atoms, 240 k-points, spin-polarised, 10 steps): 82 s on 4 vCPUs (Intel Xeon 6975P-C).", "r²SCAN single point with band energies, 2 runs (16 atoms, 612 k-points, spin-polarised): 5 s (bands at 45 k-points) and 5 s (bands at 347 k-points) on one H100 GPU.", "r²SCAN single point with band energies, 3 runs (16 atoms, 612 k-points, spin-polarised): from 39 s (bands at 15 k-points) to 72 s (bands at 347 k-points) on 16 vCPUs (AMD EPYC), summing to 2.7 min.", "Together these used 17 vCPU-hours and 1.7 min of an H100."]}}